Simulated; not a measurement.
{"formula": "BaMoF6", "space_group": "P-1", "property": "electronic permittivity and Born charges", "method": {"name": "HSE06 perturbation theory, with the ions held, on the structure from r²SCAN+U (U = 2.7 eV on Mo), in its magnetic order", "program": "dft", "known_error": "In our tests of HSE06 on 15 magnetic insulators, beside four in which it gave no value or didn't finish, the electronic permittivity was typically 6% from the measured one, and no crystal's mean error was much over 10%, except in two compounds of Eu, whose values were 20 and 51% too high, but no tested crystal had a moment on a 4d or 5d metal."}, "notes": ["The indices and the reflectance, at normal incidence, hold well below the gap and above the vibrations, and the polarisability is by Clausius and Mossotti's relation. A single permittivity is a mean over directions, and the single index and the reflectance follow from the mean electronic permittivity. The principal indices are listed lowest first, and the birefringence is their spread.", "Tensors have x along a and y in the plane of a and b, and a Born tensor is that of the atom at its site's listed position, with a row for each direction of the field. An element's sites are numbered in the structure's order.", "The structure's stability wasn't tested in HSE06.", "The remaining notes are on the crystal's structure and ground state.", "The gap in r²SCAN+U may be too narrow, but a U on Mo or W can also open a gap in a crystal that is really a metal.", "r²SCAN+U can choose the wrong magnetic order, or give one to a crystal that really has none.", "With a U, an order of the d orbitals can distort a crystal far more than it really does."], "caution": "The crystal's structure or ground state is in some doubt; see the notes after the results.", "values": {"electronic_permittivity": 2.48, "refractive_index": 1.57, "principal_refractive_indices": [1.554, 1.563, 1.607], "birefringence": 0.053, "reflectance_below_the_gap": 0.05, "electronic_polarisability_Å3_per_formula_unit": 9.17, "electronic_permittivity_tensor": [[2.48, 0.05, 0.06], [0.05, 2.49, 0.05], [0.06, 0.05, 2.48]], "born_charges_e": [{"site": "Ba", "mean": 2.81, "tensor": [[2.9, -0.05, 0.06], [0.08, 2.76, -0.03], [-0.04, 0.07, 2.76]]}, {"site": "Mo", "mean": 4.31, "tensor": [[4.26, 0.38, 0.41], [0.21, 4.47, 0.13], [0.53, 0, 4.21]]}, {"site": "F1", "mean": -1.18, "tensor": [[-1.43, 0.26, -0.69], [0.27, -0.98, 0.24], [-0.66, 0.25, -1.13]]}, {"site": "F2", "mean": -1.18, "tensor": [[-1.03, -0.63, 0.12], [-0.64, -1.64, 0.24], [0.1, 0.27, -0.88]]}, {"site": "F3", "mean": -1.19, "tensor": [[-1.12, 0.2, 0.34], [0.21, -1.0, -0.53], [0.32, -0.56, -1.46]]}]}, "structure": {"cell": {"a": 4.779, "b": 4.976, "c": 5.019, "alpha": 96.97, "beta": 97.14, "gamma": 97.62}, "sites": [["Ba", "1a", 0, 0, 0], ["Mo", "1h", 0.5, 0.5, 0.5], ["F", "2i", 0.1662, 0.5687, 0.2698], ["F", "2i", 0.2682, 0.1707, 0.5674], ["F", "2i", 0.4355, 0.7395, 0.8339]], "relaxed_in": "r²SCAN+U (U = 2.7 eV on Mo)", "starting_structure": "a calculated one, made by putting other elements into a structure from the Materials Project or the Crystallography Open Database and relaxing it with the learned potential PET-OMat"}, "ground_state": {"method": "r²SCAN+U", "program": "dft", "energy_above_hull_meV_per_atom": 0, "magnetic_order": "ferromagnetic", "kind_of_order_is_decided_in_this_method": false}, "notes_on_the_results": {"notes": ["The remaining notes are on the crystal's structure and ground state.", "The crystal's relaxation began in space group R-3m with 8 atoms in the primitive cell, and didn't keep that symmetry.", "The magnetic order is undecided, since the lowest states are too close to rank with confidence.", "The gap depends on the order: in r²SCAN+U and on the same k-points, another state, with opposed spins and no net moment, has a gap that is 0.09 eV wider."]}, "run_times": {"this_property": ["HSE06 single point (8 atoms, 40 k-points, spin-polarised): 60 s on 16 vCPUs (AMD EPYC).", "HSE06 DFPT permittivity and Born charges with their ground state (8 atoms, 40 k-points, further k-points of its own for the field's response, spin-polarised): 2.4 min on 16 vCPUs (AMD EPYC).", "Together these used 54 vCPU-minutes."]}}